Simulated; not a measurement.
{"property": "adsorption energy", "adsorbate": "SiMe3Cl", "adsorbate_name": "chlorotrimethylsilane", "adsorbate_formula": "C3H9ClSi", "surface": "bare WC(0001), ending in W", "series": ["Adsorption of SiMe3Cl on the bare close-packed faces of TiN, TaN and WC, changing the compound"], "definition": "The energy of the slab with one adsorbate, less those of the relaxed clean slab and the free adsorbate, so that a negative one means binding. It has no zero-point, thermal or spin–orbit term.", "method": "Plane-wave PAW DFT, with a dipole correction and Gaussian smearing of 0.2 eV, extrapolated to none. r²SCAN+rVV10 relaxed the slabs at a cutoff of 570 eV with a shifted 2×2 mesh, and their energies are single points with a Γ-centred 3×3 mesh. rev-vdW-DF2 and vdW-DF2 each relaxed the lowest structure and its references again, with no search of its own (so a looser form may be lower in it) and with the slab scaled to its own lattice, at 510 eV (570 for vdW-DF2). The free adsorbate is in a box, at Γ with 0.01 eV of smearing, relaxed from a conformer that the learned potential OrbMol chose. The DFT code's cutoffs are the middle of a smooth edge, and its single points have its search for lower electronic states. The slab's runs have no spin.", "slab": "The slab was cut from the bulk crystal, with 7 atomic layers, and W outermost on both sides. The lowest 3 are held at the bulk's places. Its cell has 48 W and 36 C, and one adsorbate on one side, which is 1.14 per nm².", "search": "The learned potential PET-MAD with D3 and another learned potential proposed poses from 240 starts and 48 further moves. DFT took a few steps in 12 trials, and went on to relax 5. The search was for the whole molecule, and didn't look for its reactions, whose products may lie much lower. Starts were put in contact, so a barrier may lie between the gas and a structure here.", "known_errors": "Against 5 measured energies of small molecules on RuO₂, IrO₂ and TiN, r²SCAN+rVV10 failed our check. It missed them by 0.47 eV on average (41% of their mean), mostly binding too strongly. The other methods' errors in the energies were 31% in rev-vdW-DF2, 17% in vdW-DF2 and 36% in RPBE. None of those adsorbates had Cl or Si. Against the RPA on its own structures, on Cu, Ru, Mo and TiN, r²SCAN+rVV10 bound molecules more strongly by 0.42 eV on average (44%, in 38 cases), and atoms and radicals by 0.45 eV (12%, in 17). rev-vdW-DF2 did so by 21% and 13%. In 70 random cases, two searches that were at least as thorough as this one differed by over 0.05 eV in five (by up to 1.2 eV, or about 50%), and in a sixth only one of them found a minimum with the molecule whole. So a lower structure is missed in a few per cent or more. In 25 cases, 1.3 to 2 times the area moved the energy by 0.02 eV on average (1%), and 0.19 at most. On ten metallic faces two more held layers moved CO's and O's energies by 0.06 eV on average (2%), and by 0.13 at most.", "adsorption_energy_eV": {"r²SCAN+rVV10": -0.75, "rev-vdW-DF2": -0.68, "vdW-DF2": -0.45}, "agreement": "The 3 functionals agree on the sign. They span 0.30 eV, or 40% of r²SCAN+rVV10's value.", "lower_product_from_another_start": {"about": "So in r²SCAN+rVV10 the whole adsorbate is at best metastable. The barrier to this wasn't calculated and may be high, and other products may lie lower.", "binding": "It is split into C3H9Si (bonded to the surface's W) and Cl (bonded to the surface's W). Within the adsorbate 1 Si–Cl bond opened.", "energy_from_the_same_zero_eV": {"r²SCAN+rVV10": -2.49, "rev-vdW-DF2": -2.21, "vdW-DF2": -1.46}}, "log10_of_the_desorption_rate_per_s": {"about": "Only an estimate, which takes the binding energy for the barrier. Its prefactor of 1e16 per second is assumed, and could be off by two or three powers of ten. Each 0.1 eV of error in the energy is about another, and r²SCAN+rVV10 mostly binds too strongly, so the true rate is probably higher, and may lie outside the range. A reaction may come first.", "150 °C": {"r²SCAN+rVV10": 7, "range_over_the_functionals": [7, 11]}, "300 °C": {"r²SCAN+rVV10": 9, "range_over_the_functionals": [9, 12]}}, "in_r²SCAN+rVV10": {"geometry": {"about": "A bond here is a distance within 0.4 Å of the sum of two covalent radii, or 0.3 Å with H.", "binding": "Its Cl is bonded to 1 W of the surface.", "bonds_to_the_surface": {"adsorbate Cl (which had bonds to 1 Si) to surface W (which had 3 C among its neighbours)": {"ang": [2.68], "bond_index_ICOBI": [0.27]}}, "height_of_its_lowest_Cl_over_the_outermost_W_ang": 2.72, "its_most_changed_bonds_free_and_adsorbed_ang": {"Si–Cl": [[2.081, 2.137]]}, "largest_move_in_the_slab_but_for_H_ang": {"W": 0.06}, "shortest_distance_to_its_periodic_images_ang": 5.89}, "parts_of_the_energy_eV": {"straining_the_slab": 0.04, "straining_the_adsorbate": 0.06, "between_its_periodic_images_without_the_slab": -0.01, "joining_the_two_in_those_shapes": -0.84}, "rVV10's_term_within_the_whole_eV": -0.47, "bader_charges_e": {"net_on_the_adsorbate's_atoms": -0.06, "at_its_closest_bonds_before_and_after": {"adsorbate Cl (which had bonds to 1 Si)": [-0.81, -0.81], "surface W (which had 3 C among its neighbours)": [0.72, 0.85]}}, "dipole_of_the_free_adsorbate_debye": 2.26, "work_function_clean_and_covered_eV": [5.17, 3.8], "d_band_centre_of_the_clean_site_from_the_fermi_level_eV": {"W": 0.42}, "other_relaxed_structures": [{"binding": "Its H is near enough to the surface's W for a long or partial bond.", "closest_bonds": ["adsorbate H (which had bonds to 1 C) to surface W (which had 3 C among its neighbours), 2.42 Å"], "energy_from_the_same_zero_eV": -0.47}], "structure": {"about": "In Å, from the slab's nearest atom, with z along the outward normal.", "cell_ang": [[10.071, 0.0, 0.0], [-5.035, 8.721, 0.0], [0.0, 0.0, 29.0]], "adsorbate": ["Si -1.42 -0.01 3.93", "C -0.65 0.03 5.63", "H -1.43 0.03 6.39", "H -0.02 -0.84 5.79", "H -0.04 0.92 5.76", "C -2.37 -1.57 3.63", "H -3.11 -1.70 4.42", "H -2.91 -1.54 2.68", "H -1.72 -2.45 3.62", "C -2.40 1.52 3.58", "H -2.97 1.43 2.64", "H -3.15 1.67 4.37", "H -1.78 2.41 3.52", "Cl 0.30 -0.01 2.66"], "nearest_atoms_of_the_slab": ["W 0.00 0.00 0.00", "W -2.52 1.46 -0.05", "W -2.52 -1.46 -0.06", "W -5.03 0.00 -0.06", "W -5.03 2.91 -0.06", "W -5.03 -2.91 -0.06", "W 2.53 -1.45 -0.06", "W 2.53 1.45 -0.06", "W -2.52 -4.36 -0.06", "W 0.00 -2.92 -0.06"]}}, "as_the_other_functionals_relaxed_it": {"rev-vdW-DF2": {"lattice_longer_by_percent": 0.3, "bond_from_its_Cl_to_W_ang": 2.67}, "vdW-DF2": {"lattice_longer_by_percent": 2.4, "bond_from_its_Cl_to_W_ang": 3.0}}, "orbital_levels_from_the_vacuum_eV": {"about": "An empty level within 1.2 eV of the vacuum is left out.", "r²SCAN+rVV10": {"free_adsorbate": {"highest_filled": -7.3}}}, "runs_below": "They are those on the slab with its adsorbate, and any that ran out of memory. The references' had like inputs, and are left out with their warnings. The first steps were stopped after six on purpose, which the DFT code can call a failure.", "run_times": ["relaxations with a learned potential, and not DFT (98 atoms): 22 s on one shared H100.", "search for poses with the learned potential PET-MAD-S 1.6.0 and D3 (98 atoms): 988 s on 16 vCPUs (AMD EPYC).", "r²SCAN+rVV10 first steps from several poses in the DFT code, 4 runs (98 atoms): 309 to 1,313 s each on 8 vCPUs (AMD EPYC, Intel Xeon).", "r²SCAN+rVV10 relaxation, 5 runs (98 atoms): 183 to 691 s each on 8 vCPUs (Intel Xeon).", "r²SCAN+rVV10 single point, 4 runs (98 atoms): 307 to 1,691 s each on 8 vCPUs (AMD EPYC, Intel Xeon).", "rev-vdW-DF2 relaxation, 2 runs (98 atoms): 186 to 258 s each on 8 vCPUs (AMD EPYC).", "rev-vdW-DF2 single point, 2 runs (98 atoms): 91 to 158 s each on 8 vCPUs (AMD EPYC, Intel Xeon).", "vdW-DF2 relaxation, 2 runs (98 atoms): 155 to 414 s each on 8 vCPUs (AMD EPYC).", "vdW-DF2 single point, 2 runs (98 atoms): 85 to 96 s each on 8 vCPUs (AMD EPYC)."]}